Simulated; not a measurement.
{"formula": "YFeCoP2", "space_group": "I-4m2", "property": "orbital make-up of the electronic states", "method": {"name": "r²SCAN, with Löwdin's projections of the states", "program": "our DFT code", "known_error": "In our tests on 61 crystals, our DFT code and VASP agreed within 0.05 eV on a centre and 1 point on a share nine times in ten, but another choice of orbitals often changes a share by 10 to 60% of itself, and typically moves a centre by 0.1 eV, or by 0.3 for an early metal's d and 0.7 for a metal's p."}, "notes": ["Our DFT code projects the states on free atoms' orbitals, made orthogonal by Löwdin's method, and our own script averages over energy, so counts and shares are approximate.", "A shell's centre is the mean energy of the middle 80% of its filled states, over all its element's atoms, and its marks are the means around their 10% and 90% points. Its count includes its share of the bonds, so a formally empty shell has one too.", "Energies are from the Fermi level, and states are counted down to −12 eV, or −17 for Y 4d and P 3p. A shell may have gaps between its marks, so its centre is a mean and needn't be a level. Weight in a distant band can pull a mark far out, and the centre too.", "Densities of states are of both spins, and are converged to about 5%, except beside narrow peaks and in dips. Those at the Fermi level are averaged over about 0.1 eV, so beside a steep edge they take in its tail.", "The rest of the states lies in shells that aren't named, such as most elements' outer s, or in no orbital, as between the atoms. Most metals' empty p shells aren't projected on, so their neighbours' counts and shares take in part of that weight.", "The d shell of Y is wide enough to take in part of the neighbours' states, so its weight in the filled states and at the Fermi level can be too high.", "The remaining notes are on the crystal's structure and ground state.", "r²SCAN puts the magnetic metals Cr, Fe and Co too low in energy beside many of their compounds, so one that has been made can seem unstable, most of all where that element is among its competing phases.", "r²SCAN can give a metal moments that are too large, or that the real one lacks, and can choose the wrong order."], "structure": {"cell": {"a": 3.843, "c": 9.416}, "sites": [["Y", "2a", 0, 0, 0], ["Fe", "2c", 0, 0.5, 0.25], ["Co", "2d", 0, 0.5, 0.75], ["P", "4e", 0, 0, 0.3675]], "relaxed_in": "r²SCAN", "starting_structure": "a calculated one from the Open Quantum Materials Database"}, "values": {"filled_shells": {"Y 4d": {"electrons_per_atom": 2.3, "centre_eV": null, "lower_mark_eV": null, "upper_mark_eV": -0.5}, "Fe 3d": {"electrons_per_atom": 7.0, "centre_eV": -2.27, "lower_mark_eV": -5.0, "upper_mark_eV": -0.5}, "Co 3d": {"electrons_per_atom": 8.0, "centre_eV": -2.13, "lower_mark_eV": -4.6, "upper_mark_eV": -0.6}, "P 3p": {"electrons_per_atom": 3.6, "centre_eV": -5.14, "lower_mark_eV": -7.2, "upper_mark_eV": -2.7}}, "states_at_the_fermi_level_per_eV_per_atom": 0.44, "mean_states_per_eV_per_atom_in_ranges_from_the_fermi_level": {"−1.5 to 0 eV": 0.88, "−0.3 to 0 eV": 0.7, "0 to 0.3 eV": 0.39, "0 to 1.5 eV": 0.45}, "shares_at_the_fermi_level_percent": {"Fe 3d": 31, "Co 3d": 30, "Y 4d": 18, "P 3p": 12, "the rest": 9}, "states_at_the_fermi_level_per_eV_per_atom_of_its_element": {"Y 4d": 0.39, "Fe 3d": 0.69, "Co 3d": 0.66, "P 3p": 0.13}}, "ground_state": {"method": "r²SCAN", "program": "our DFT code", "energy_above_hull_meV_per_atom": 64, "magnetic_order": "antiferromagnetic"}, "notes_on_the_results": {"notes": ["Part of Y 4d lies far down, among the s bands, which pull its lower mark down to −10.3 eV, and can pull its centre too, which comes out at −3.50 eV, so neither is given as a value.", "Within 1.5 eV of the Fermi level the density of states, per eV and atom and averaged over about 0.1 eV, is highest (1.51) at −1.35 eV. It stays above half of that from −2.18 to −0.68 eV, which reaches beyond those 1.5 eV. Within 1.5 eV of the Fermi level it is lowest (0.37) at +0.40 eV."]}, "run_times": {"this_property": ["Our DFT code, r²SCAN single point with density of states (20 atoms, 7×7×7 k-mesh, 13×13×13 k-mesh for the density of states, spin-polarised): 2.4 min on 16 vCPUs (AMD EPYC)."]}}